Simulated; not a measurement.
{"formula": "BiCd4O(BO3)3", "space_group": "Cm", "property": "quasiparticle band gap", "method": {"name": "G₀W₀ from r²SCAN, without phonons or spin–orbit coupling, but for the values that name the coupling", "program": "dft", "known_error": "In our tests on nine simple compounds of Tl, Pb or Bi, G₀W₀ from r²SCAN was 0.3 eV too wide on average with spin–orbit coupling."}, "notes": ["For the gap with spin–orbit coupling, each band edge is moved as the coupling moves it in r²SCAN.", "Excitons absorb light below this gap: by some tens of meV in a covalent semiconductor, by up to several tenths of an eV in an oxide, and by 1 to 4 eV where molecular ions or separate groups, such as NO₂⁻ or VO₄³⁻, hold them.", "The DFT code gives the quasiparticle levels, and our own scripts extrapolate them in plane waves and k-points and interpolate them onto a denser mesh of k-points.", "Coordinates of k are in the reciprocal axes of the conventional cell."], "structure": {"cell": {"a": 8.003, "b": 15.795, "c": 3.533, "beta": 99.86}, "sites": [["Bi", "2a", 0.0052, 0, -0.0053], ["Cd", "4b", 0.1482, 0.3854, 0.3417], ["Cd", "4b", 0.272, 0.1814, 0.6478], ["B", "2a", 0.3859, 0, 0.719], ["B", "4b", 0.4583, 0.3012, 0.0948], ["O", "2a", 0.213, 0, 0.5936], ["O", "2a", 0.8183, 0, 0.4242], ["O", "4b", 0.098, 0.1464, 0.0827], ["O", "4b", 0.3008, 0.3229, 0.898], ["O", "4b", 0.4785, 0.2298, 0.3165], ["O", "4b", 0.4696, 0.0763, 0.7789]], "relaxed_in": "r²SCAN", "starting_structure": "a measured one from the Crystallography Open Database"}, "values": {"band_gap_eV": 4.0, "gap_type": "indirect", "valence_top_at": "near k = (0.73, 0, −0.34)", "conduction_bottom_at": "Γ", "least_direct_gap_eV": 4.71, "least_direct_gap_at": "zone-boundary point k = (0.5, 0.5, 0)", "numerical_error_eV": 0.08, "quasiparticle_weight_at_valence_top": 0.78, "quasiparticle_weight_at_conduction_bottom": 0.83, "gap_between_the_same_states_in_r²SCAN_eV": 2.72, "gap_between_the_same_states_with_bare_exchange_eV": 10.3, "band_gap_with_spin_orbit_eV": 3.88, "conduction_bottom_with_spin_orbit_at": "zone-boundary point k = (0.5, 0.5, 0)", "least_direct_gap_with_spin_orbit_eV": 4.42}, "ground_state": {"method": "r²SCAN", "program": "dft", "energy_above_hull_meV_per_atom": 3, "band_gap_eV": 2.72, "band_gap_with_spin_orbit_eV": 2.62, "magnetic_order": "none"}, "notes_on_the_results": {"notes": ["On 24 k-points, with the screening and the empty bands cut off at 100 eV, G₀W₀'s gap is an unconverged 3.64 eV. Extrapolating the mesh, from 16 and 24 points, changes that by −0.01 eV. Extrapolating the basis, by runs with harder PAW files and cutoffs of up to 260 eV on a coarser mesh, and by a remainder that is fitted to higher cutoffs in small cells, changes it by +0.37 eV. An edge lies between the mesh's points, where the correction is interpolated. The numerical error is about ±0.08 eV, mostly from the basis."]}, "run_times": {"this_property": ["G₀W₀@r²SCAN quasiparticle energies with their ground state, 4 runs (18 atoms): from 23 s (3 k-points, 582 bands, 100 eV screening cutoff) to 2.5 min (16 k-points, 582 bands, 100 eV screening cutoff) on 4 vCPUs (Intel Xeon), summing to 4.6 min.", "G₀W₀@r²SCAN quasiparticle energies with their ground state, 2 runs (18 atoms): 21 s (24 k-points, 582 bands, 100 eV screening cutoff) and 43 s (3 k-points, 2,180 bands, 260 eV screening cutoff) on 16 vCPUs (AMD EPYC).", "r²SCAN single point with band energies, 2 runs (18 atoms, 48 k-points): 19 s (bands at 9 k-points) and 23 s (bands at 2 k-points) on 4 vCPUs (Intel Xeon).", "r²SCAN+SOC single point with band energies (18 atoms, 48 k-points, with a search for the band edges over many further k-points): 24 s on 16 vCPUs (AMD EPYC).", "Together these used 45 vCPU-minutes."]}}